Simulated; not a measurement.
{"formula": "La3Pt2Sn7", "space_group": "Cmmm", "property": "electric field gradients and quadrupole couplings", "method": {"name": "r²SCAN", "program": "dft", "known_error": "These runs use's own PAW data, which differ from the ground state's."}, "notes": ["The gradients are for atoms at rest. Vzz is the tensor's principal value of largest size. A coupling is the size of eQVzz/h, for the isotope's tabulated quadrupole moment Q (Stone, IAEA, INDC(NDS)-0833, 2021). A site's number counts its element's sites in the structure's order.", "Spin–orbit coupling is left out, which can move the gradients at and beside Pt and Sn. In our tests it moved some heavy elements' by next to nothing, and Bi's in Bi₂Se₃ by over half.", "We haven't compared a gradient at Pt with measurement, so the known error doesn't cover it.", "The remaining notes are on the crystal's structure and ground state.", "r²SCAN puts grey tin, the reference for Sn, about 0.1 eV per atom too far below white tin, the metal (against the real difference in Mehl et al., arXiv:2010.07168). So a metal's formation energy can be about 0.1 eV too high for each Sn atom, as our fit to measured intermetallics also finds, with a wide scatter. That changes its energy above the hull only where elemental Sn is a competing phase."], "caution": "Some of these results are doubtful; see the notes after them.", "values": {"sites": {"La1": {"Vzz_1e21_V_per_m2": null}, "La2": {"Vzz_1e21_V_per_m2": 1.2, "asymmetry": 0.58, "isotope": "139La", "quadrupole_coupling_size_MHz": 5.97, "highest_NQR_line_MHz": 1.23}, "Pt": {"Vzz_1e21_V_per_m2": -1.57, "asymmetry": 0.14, "Vzz_axis": "along b (towards a neighbouring Sn)"}, "Sn1": {"Vzz_1e21_V_per_m2": 20.4, "asymmetry": 0.03}, "Sn2": {"Vzz_1e21_V_per_m2": 14.3, "asymmetry": 0.02}, "Sn3": {"Vzz_1e21_V_per_m2": 19.9, "asymmetry": 0.2}, "Sn4": {"Vzz_1e21_V_per_m2": 20.4, "asymmetry": 0.29}}}, "structure": {"cell": {"a": 4.72, "b": 28.293, "c": 4.692}, "sites": [["La", "2a", 0, 0, 0], ["La", "4j", 0, 0.3177, 0.5], ["Pt", "4i", 0, 0.1304, 0], ["Sn", "2c", 0.5, 0, 0.5], ["Sn", "4i", 0, 0.2222, 0], ["Sn", "4i", 0, 0.4139, 0], ["Sn", "4j", 0, 0.0859, 0.5]], "relaxed_in": "r²SCAN", "starting_structure": "a guess, made by putting other elements into another crystal's structure, and relaxing or resizing it with learned potentials"}, "ground_state": {"method": "r²SCAN", "program": "dft", "energy_above_hull_meV_per_atom": 19, "magnetic_order": "none"}, "notes_on_the_results": {"notes": ["In 10²¹ V/m², Vzz comes out as +1.14 (asymmetry 0.52) at La1. That isn't given as a value, since it changes much with the k-points.", "At Pt, a coarser mesh of k-points changes the gradient by 11%.", "By Löwdin's projections in the DFT code, Pt's d orbitals hold 9.06 electrons, and dxy + dx²−y² − (dxz + dyz)/2 − dz² is −0.04, with z along the axis of Vzz. These counts move charge from anions to cations, so they compare only between sites with like neighbours, and to about 0.03 electron. A positive imbalance makes Vzz more positive, but uneven p orbitals, which aren't counted, often outweigh it.", "The gradient at Pt is what is left of large parts that cancel.", "At La2, Sn1, Sn2, Sn3 and Sn4, a coarser mesh of k-points may change the gradient by up to a quarter, or by 0.04 × 10²¹ V/m² where it is small."]}, "run_times": {"this_property": ["r²SCAN single point with electric field gradients (12 atoms, 630 k-points): 5.8 min on 4 vCPUs (Intel Xeon).", "r²SCAN single point with electric field gradients on a coarser k-mesh as a check (12 atoms, 288 k-points): 35 s on 4 vCPUs (Intel Xeon).", "r²SCAN single point (12 atoms, 288 k-points): 21 s on 16 vCPUs (AMD EPYC).", "Together these used 31 vCPU-minutes."]}}